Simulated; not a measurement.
{"formula": "Li5Ni3Mn2O10", "space_group": "P-1", "property": "effective masses", "method": {"name": "r²SCAN+U without spin–orbit coupling or phonons, as the bare bands' conductivity masses, averaged over each edge's carriers at 300 K", "program": "The DFT code and BoltzTraP2 26.3.1"}, "notes": ["A carrier's mass is the harmonic mean over directions.", "The distance to the next band is the least at one k-point, among the states within 0.1 eV of the edge.", "The moments are held in their order, which a real crystal may have lost at 300 K. Another order, even of nearly the same energy, can halve or double a heavy mass.", "These masses can depend strongly on the U, and with the same U two codes differed by a quarter in one of our tests. Real carriers in such a crystal may hop as small polarons, which are left out.", "The remaining notes are on the crystal's structure and ground state.", "In our tests on oxides, the gap in r²SCAN with a U missed measured ones by 0.5 eV on average, and was about as often too wide as too narrow.", "r²SCAN+U can choose the wrong magnetic order, or give one to a crystal that really has none."], "caution": "Some of these results are doubtful; see the notes after them.", "values": {"electron_mass_mₑ": 7.3, "electron_masses_by_direction_mₑ": {"at 16° from [101]": 3.5, "at 21° from the normal to the bc plane": 9.8, "at 25° from the normal to the ac plane": 40}, "electron_density_of_states_mass_mₑ": 11, "effective_density_of_conduction_states_at_300_K_per_cm3": 9.2e+20, "distance_to_the_next_conduction_band_of_its_spin_eV": 1.46, "hole_mass_mₑ": 5.6, "hole_masses_by_direction_mₑ": {"at 10° from b": 3.4, "at 6° from [10−1]": 7.5, "at 23° from the normal to the bc plane": 8.8}, "hole_density_of_states_mass_mₑ": 9.9, "effective_density_of_valence_states_at_300_K_per_cm3": 7.8e+20, "distance_to_the_next_valence_band_of_its_spin_eV": 0.01}, "structure": {"cell": {"a": 5.008, "b": 5.02, "c": 7.561, "alpha": 109, "beta": 101.34, "gamma": 100.74}, "sites": [["Li", "1a", 0, 0, 0], ["Li", "2i", 0.1074, 0.2122, 0.7155], ["Li", "2i", 0.2834, 0.5941, 0.0959], ["Ni", "1f", 0.5, 0, 0.5], ["Ni", "2i", 0.1951, 0.3937, 0.3964], ["Mn", "2i", 0.3996, 0.8002, 0.8055], ["O", "2i", 0.0712, 0.6142, 0.8428], ["O", "2i", 0.1793, 0.8089, 0.5664], ["O", "2i", 0.2803, 0.0102, 0.2651], ["O", "2i", 0.3686, 0.1759, 0.9586], ["O", "2i", 0.4498, 0.4262, 0.6581]], "relaxed_in": "r²SCAN+U (U = 2.4 eV on Ni and 1.7 eV on Mn)", "starting_structure": "a calculated one from the Materials Project"}, "ground_state": {"method": "r²SCAN+U", "program": "dft", "energy_above_hull_meV_per_atom": 20, "magnetic_order": "antiferromagnetic"}, "notes_on_the_results": {"notes": ["The gap of these bands, 0.65 eV, is well under HSE06's, 1.65, but HSE06 can overstate the gaps of such compounds, so either may be the nearer.", "The magnetic cell is twice as large as the crystal's primitive cell. That folds the bands, so the next band can be the same one, brought from another wavevector."], "on_the_method": {"known_error": "We have no test on magnets or on bands as narrow as its electrons' and holes', whose masses depend strongly on the functional and the U, and whose real carriers often hop as small polarons."}}, "run_times": {"this_property": ["r²SCAN+U single point with band energies, 6 runs (40 atoms, 150 k-points, spin-polarised): from 75 s (bands at 1 k-point) to 6.8 min (bands at 320 k-points) on 16 vCPUs (Intel Xeon), summing to 25 min.", "BoltzTraP2, band interpolation and Boltzmann transport (40 atoms, 10 bands, 621 irreducible k-points): 11 s on 4 vCPUs (AMD EPYC).", "Together these used 6.7 vCPU-hours."]}}